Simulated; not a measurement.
{"formula": "Y2Fe7B3", "space_group": "P6/mmm", "property": "magnetic ground state among collinear orders", "method": {"name": "r²SCAN", "program": "dft", "known_error": "On metals of V to Ni other than oxides and halides in our tests, it told rightly whether a magnet has a net moment or is an antiferromagnet in 82 of 96, made strong magnets' net moments 14% too large on average, and gave moments to 13 of 22 that have no magnetic order. Its competing phases and elements may have used any of our builds. Put on one zero, their energies agreed within 0.13 meV per atom in nine of ten, but about one magnetic run in fifty ended in another state."}, "notes": ["The moments are spins alone, and a site's is that within a sphere whose radius is about 0.4 of its atom's shortest bond.", "A label such as Y1 counts that element's sites, in the structure's order.", "r²SCAN puts the magnetic metals Cr, Fe and Co too low in energy beside many of their compounds, so one that has been made can seem unstable, most of all where that element is among its competing phases.", "Plain r²SCAN's moments in the antiferromagnetic metals that we tested were about right where the measured ones are large, but 1 to 2 μB too high where those are about 2 μB or less. Plain r²SCAN also gives moments, small or large, to many metals that have no magnetic order."], "caution": "Some of these results are doubtful; see the notes after them.", "values": {"magnetic_order": "antiferromagnetic", "kind_of_order_is_decided_in_this_method": true, "net_moment_μB_per_formula_unit": 0.0, "site_moments_μB": {"Y1": [0.36, -0.36], "Y3": [0.03, -0.03], "Fe1": [2.84, -2.84], "Fe2": [2.42, -2.42], "Fe3": [2.24, -2.24]}, "list_of_orders": [{"order": "the ground state's order (spins opposed in none of the Fe1–Fe2 pairs at 2.49 Å, none of the Fe3–Fe3 pairs at 2.52 Å, all of the Fe2–Fe3 pairs at 3.08 Å and all of the Fe3–Fe3 pairs at 3.18 Å)", "energy_meV_per_magnetic_atom": -14.8}, {"order": "spins opposed in none of the Fe1–Fe2 pairs at 2.49 Å, none of the Fe3–Fe3 pairs at 2.52 Å, half of the Fe2–Fe3 pairs at 3.08 Å and all of the Fe3–Fe3 pairs at 3.18 Å", "energy_meV_per_magnetic_atom": -13.2}, {"order": "spins opposed in none of the Fe1–Fe2 pairs at 2.49 Å, none of the Fe3–Fe3 pairs at 2.52 Å, none of the Fe2–Fe3 pairs at 3.08 Å and all of the Fe3–Fe3 pairs at 3.18 Å", "energy_meV_per_magnetic_atom": -11.2}, {"order": "parallel spins", "energy_meV_per_magnetic_atom": 0}, {"order": "spins opposed in all of the Fe1–Fe2 pairs at 2.49 Å, none of the Fe3–Fe3 pairs at 2.52 Å, all of the Fe2–Fe3 pairs at 3.08 Å and all of the Fe3–Fe3 pairs at 3.18 Å", "energy_meV_per_magnetic_atom": 142}]}, "structure": {"cell": {"a": 5.165, "c": 13.037}, "sites": [["Y", "1a", 0, 0, 0], ["Y", "1b", 0, 0, 0.5], ["Y", "2e", 0, 0, 0.2601], ["Fe", "2c", "1/3", "2/3", 0], ["Fe", "6i", 0.5, 0, 0.1546], ["Fe", "6i", 0.5, 0, 0.385], ["B", "2d", "1/3", "2/3", 0.5], ["B", "4h", "1/3", "2/3", 0.269]], "relaxed_in": "r²SCAN", "starting_structure": "a guess, made by putting other elements into another crystal's structure, and relaxing or resizing it with learned potentials"}, "ground_state": {"method": "r²SCAN", "program": "dft", "energy_above_hull_meV_per_atom": 50}, "notes_on_the_results": {"notes": ["By their coarse meshes of k-points, the list's energies can be several meV off.", "Spins are parallel out to 2.98 Å, and opposed in all of the Fe3–Fe3 pairs at 3.00 Å and in all of the Fe2–Fe3 pairs at 3.00 Å.", "This is the lowest state found from 79 collinear starts. The list's distances and energies, per Fe, are from rougher runs with fewer k-points, on the structure relaxed from parallel spins. With the two compared states relaxed and with the full k-points, this state lies 33 meV per Fe below parallel spins. The list leaves out further states, from −8.9 up.", "This order ends lower than in the list, after a relaxation that strains the crystal by up to 2.5% and shifts atoms by up to 0.05 Å."]}}